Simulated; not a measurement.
{"series": "A free film of a compound in the phase cubic (Fm-3m) with (100) faces, 4 layers of cations thick, at its crystal's own lattice, bare", "what_changes": "the compound", "about": "These values are gathered from the members' own records, and the series may have further members that aren't given here. A pair of members is compared in the methods that have both. The methods disagree on it if two put it in opposite orders, each by more than any stated margin, and it's otherwise too close to tell if one is within that margin. Signs are counted likewise. A percentage is null where the mean size is within the margin. Agreement between methods doesn't show that they're right.", "quantities": [{"quantity": "the film's energy over the compound's usual crystal, in meV per cation", "methods_and_checks": ["Single points, in VASP unless another code is named, on r²SCAN+rVV10 structures that the learned potential PET-MAD searched, at 0 K with static nuclei. One-shot HSE06 is HSE06's energy and levels on r²SCAN+rVV10's orbitals, without self-consistency. r²SCAN+rVV10's bare surface energies, as means over Wulff shapes, against 17 measured on oxides, nearly all by calorimetry on powders: 28% off on average (our mark is 25%), and 7 are too large in size; the changes between them are 79% off (mark 50%), and 37 of 49 go the right way. This missed our marks. The measurements disagree too: monoclinic ZrO2 has 3.45 J/m² by its heat of solution (Radha et al., 2009), and 1.93 by that of adsorbing water (Drazin and Castro, 2015). r²SCAN+rVV10's shifts of the outer atoms, against 18 from diffraction on TiO2, Al2O3, MgO and ZnO: 64% off on average (our mark is 40%), and 12 are too large in size; 16 of 18 have the right sign. This missed our marks. A search with twice the effort, from another seed, found a lower form, by over 0.02 J/m², in 0 of 40 bare films that keep their phase. The largest gain was 0.00 J/m², or 0% of their mean surface energy. The records give the forms so found, but a film with no such start may have missed as much."], "members": [{"member": "HfO2", "note": "It has left its phase, as it was cut.", "r²SCAN+rVV10": 792.0, "r²SCAN": 693.4, "PBEsol": 665.8, "LDA": 764.4, "one-shot HSE06": 632.8, "HSE06": 630.3}, {"member": "ZrO2", "note": "It has left its phase, as it was cut, and its middle fits the tetragonal (P4₂/nmc) crystal.", "r²SCAN+rVV10": 715.7, "r²SCAN": 630.3, "PBEsol": 615.6, "LDA": 714.2, "one-shot HSE06": 602.0, "HSE06": 602.3}], "agreement": {"margin": 3.0, "all methods": {"on_each_member's_sign": {"agree": 2, "disagree": 0}, "on_each_pair's_order": {"agree": 1, "disagree": 0}}, "r²SCAN against r²SCAN+rVV10": {"on_each_member's_sign": {"agree": 2, "disagree": 0}, "on_each_pair's_order": {"agree": 1, "disagree": 0}, "mean_difference": -92.0, "mean_absolute_difference_as_percent_of_the_mean_size": 12.2, "mean_absolute_difference_in_changes_between_members_as_percent_of_their_mean_size": 17.3}, "PBEsol against r²SCAN+rVV10": {"on_each_member's_sign": {"agree": 2, "disagree": 0}, "on_each_pair's_order": {"agree": 1, "disagree": 0}, "mean_difference": -113.0, "mean_absolute_difference_as_percent_of_the_mean_size": 15.0, "mean_absolute_difference_in_changes_between_members_as_percent_of_their_mean_size": 34.2}, "LDA against r²SCAN+rVV10": {"on_each_member's_sign": {"agree": 2, "disagree": 0}, "on_each_pair's_order": {"agree": 1, "disagree": 0}, "mean_difference": -14.6, "mean_absolute_difference_as_percent_of_the_mean_size": 1.9, "mean_absolute_difference_in_changes_between_members_as_percent_of_their_mean_size": 34.2}, "one-shot HSE06 against r²SCAN+rVV10": {"on_each_member's_sign": {"agree": 2, "disagree": 0}, "on_each_pair's_order": {"agree": 1, "disagree": 0}, "mean_difference": -136.0, "mean_absolute_difference_as_percent_of_the_mean_size": 18.1, "mean_absolute_difference_in_changes_between_members_as_percent_of_their_mean_size": 59.6}, "HSE06 against r²SCAN+rVV10": {"on_each_member's_sign": {"agree": 2, "disagree": 0}, "on_each_pair's_order": {"agree": 1, "disagree": 0}, "mean_difference": -138.0, "mean_absolute_difference_as_percent_of_the_mean_size": 18.2, "mean_absolute_difference_in_changes_between_members_as_percent_of_their_mean_size": 63.3}}}, {"quantity": "the film's gap, in eV", "methods_and_checks": ["Single points, in VASP unless another code is named, on r²SCAN+rVV10 structures that the learned potential PET-MAD searched, at 0 K with static nuclei. One-shot HSE06 is HSE06's energy and levels on r²SCAN+rVV10's orbitals, without self-consistency. The crystals' ionisation energies in HSE06, one-shot or self-consistent, against 9 from photoemission on oxides and GaN: 7% off on average (our mark is 10%), and 3 are too large in size; the changes between them are 71% off (mark 50%), and 24 of 27 go the right way. This missed our marks. A search with twice the effort, from another seed, found a lower form, by over 0.02 J/m², in 0 of 40 bare films that keep their phase. The largest gain was 0.00 J/m², or 0% of their mean surface energy. The records give the forms so found, but a film with no such start may have missed as much. One-shot gaps are wider than self-consistent ones by 10% in TiO2, 32% in CeO2, and within 5% of them in our other compounds that had both."], "members": [{"member": "HfO2", "note": "It has left its phase, as it was cut.", "r²SCAN+rVV10": 4.27, "one-shot HSE06": 5.49, "HSE06": 5.37}, {"member": "ZrO2", "note": "It has left its phase, as it was cut, and its middle fits the tetragonal (P4₂/nmc) crystal.", "r²SCAN+rVV10": 3.95, "one-shot HSE06": 5.17, "HSE06": 5.05}], "agreement": {"margin": 0.05, "all methods": {"on_each_member's_sign": {"agree": 2, "disagree": 0}, "on_each_pair's_order": {"agree": 1, "disagree": 0}}, "one-shot HSE06 against r²SCAN+rVV10": {"on_each_member's_sign": {"agree": 2, "disagree": 0}, "on_each_pair's_order": {"agree": 1, "disagree": 0}, "mean_difference": 1.22, "mean_absolute_difference_as_percent_of_the_mean_size": 29.7, "mean_absolute_difference_in_changes_between_members_as_percent_of_their_mean_size": 0.0}, "HSE06 against r²SCAN+rVV10": {"on_each_member's_sign": {"agree": 2, "disagree": 0}, "on_each_pair's_order": {"agree": 1, "disagree": 0}, "mean_difference": 1.1, "mean_absolute_difference_as_percent_of_the_mean_size": 26.8, "mean_absolute_difference_in_changes_between_members_as_percent_of_their_mean_size": 0.0}}}]}